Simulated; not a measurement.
{"series": "on hydroxylated α-Al₂O₃(0001), with 15.3 bridging OH per nm²: M(OEt)₅ binds at O–H and loses OEt as EtOH", "what_changes": "the central atom M", "about": "These values are gathered from the members' own records, and the series may have further members that aren't given here. A pair of members is compared in the methods that have both. The methods disagree on it if two put it in opposite orders, each by more than any stated margin, and it's otherwise too close to tell if one is within that margin. Signs are counted likewise. A percentage is null where the mean size is within the margin. Agreement between methods doesn't show that they're right.", "quantities": [{"quantity": "the barrier from the lowest earlier minimum on the surface to the saddle, in eV", "methods_and_checks": ["Plane-wave PAW DFT on slabs in VASP 6.6.1, with no zero-point terms. A learned potential proposed the structures, r²SCAN+rVV10 converged them, and any other method is a single point on those. This sort of step missed our check against measurements. Against 4 measured apparent activation energies, of silanes with silica's OH and of water with Al–CH₃, with zero-point terms added, r²SCAN+rVV10 was off by 0.27 eV on average (31% of their mean size), and too low in 2. On the same structures the error was 0.26 eV (30%) in HSE06-D3(BJ), 0.28 eV (33%) in rev-vdW-DF2, 0.48 eV (56%) in RPBE. Of 5 differences over 0.3 eV between those cases, r²SCAN+rVV10 had the right sign in 3, and was off by 0.45 eV (55%) on average. One reference was measured in supercritical CO₂, and one is our slope through two measured rates. No barrier of a metal precursor, or on a nitride, was checked. As a rough test of energies, one molecule's ligand exchanges in r²SCAN+rVV10 released this share of a whole cycle's measured heat, which includes the film's condensation: 72% for Al₂O₃. These checks, and any counts of repeated searches, are from calculations in our DFT code, another code. On our DFT code's structures for 81 cases, VASP's barriers and energies differed from that code's by a mean 0.016 eV in r²SCAN+rVV10 (1.4% of their mean size), by 0.009 eV or less in HSE06-D3(BJ) and RPBE (under 1%), and by 0.031 eV in rev-vdW-DF2 (3%). In the 38 quickest of 64 cases that were repeated whole, r²SCAN+rVV10's values differed by a median 0.013 eV (1%). But three of those searches ended with another path or site, and had values up to fourfold, or 1.5 eV, apart. RPBE has no dispersion term, so can put a state that dispersion binds, as it does a large adsorbed molecule, far too high. The methods' agreement is therefore also counted without it."], "members": [{"member": "Nb (monomer)", "note": "Its own record lists a doubt. Its largest rise ends at a product far above its lowest.", "r²SCAN+rVV10": 0.58, "HSE06-D3(BJ)": 0.57, "rev-vdW-DF2": 0.45, "RPBE": 0.43}, {"member": "Ta (monomer)", "note": "Its own record lists a doubt. Its largest rise ends at a product far above its lowest.", "r²SCAN+rVV10": 0.59, "HSE06-D3(BJ)": 0.6, "rev-vdW-DF2": 0.48, "RPBE": 0.6}], "agreement": {"margin": 0.03, "all methods but RPBE": {"on_each_member's_sign": {"agree": 2, "disagree": 0}, "on_each_pair's_order": {"agree": 0, "disagree": 0, "too_close_to_tell": 1}}, "all methods": {"on_each_member's_sign": {"agree": 2, "disagree": 0}, "on_each_pair's_order": {"agree": 0, "disagree": 0, "too_close_to_tell": 1}}, "HSE06-D3(BJ) against r²SCAN+rVV10": {"on_each_member's_sign": {"agree": 2, "disagree": 0}, "on_each_pair's_order": {"agree": 0, "disagree": 0, "too_close_to_tell": 1}, "mean_difference": 0.0, "mean_absolute_difference_as_percent_of_the_mean_size": 1.7, "mean_absolute_difference_in_changes_between_members_as_percent_of_their_mean_size": null}, "rev-vdW-DF2 against r²SCAN+rVV10": {"on_each_member's_sign": {"agree": 2, "disagree": 0}, "on_each_pair's_order": {"agree": 0, "disagree": 0, "too_close_to_tell": 1}, "mean_difference": -0.12, "mean_absolute_difference_as_percent_of_the_mean_size": 20.5, "mean_absolute_difference_in_changes_between_members_as_percent_of_their_mean_size": null}, "RPBE against r²SCAN+rVV10": {"on_each_member's_sign": {"agree": 2, "disagree": 0}, "on_each_pair's_order": {"agree": 0, "disagree": 0, "too_close_to_tell": 1}, "mean_difference": -0.07, "mean_absolute_difference_as_percent_of_the_mean_size": 13.7, "mean_absolute_difference_in_changes_between_members_as_percent_of_their_mean_size": null}}}, {"quantity": "the largest rise on the whole way from the reactants to the products, any desorption included, in eV", "methods_and_checks": ["Plane-wave PAW DFT on slabs in VASP 6.6.1, with no zero-point terms. A learned potential proposed the structures, r²SCAN+rVV10 converged them, and any other method is a single point on those. This sort of step missed our check against measurements. Against 4 measured apparent activation energies, of silanes with silica's OH and of water with Al–CH₃, with zero-point terms added, r²SCAN+rVV10 was off by 0.27 eV on average (31% of their mean size), and too low in 2. On the same structures the error was 0.26 eV (30%) in HSE06-D3(BJ), 0.28 eV (33%) in rev-vdW-DF2, 0.48 eV (56%) in RPBE. Of 5 differences over 0.3 eV between those cases, r²SCAN+rVV10 had the right sign in 3, and was off by 0.45 eV (55%) on average. One reference was measured in supercritical CO₂, and one is our slope through two measured rates. No barrier of a metal precursor, or on a nitride, was checked. As a rough test of energies, one molecule's ligand exchanges in r²SCAN+rVV10 released this share of a whole cycle's measured heat, which includes the film's condensation: 72% for Al₂O₃. These checks, and any counts of repeated searches, are from calculations in our DFT code, another code. On our DFT code's structures for 81 cases, VASP's barriers and energies differed from that code's by a mean 0.016 eV in r²SCAN+rVV10 (1.4% of their mean size), by 0.009 eV or less in HSE06-D3(BJ) and RPBE (under 1%), and by 0.031 eV in rev-vdW-DF2 (3%). In the 38 quickest of 64 cases that were repeated whole, r²SCAN+rVV10's values differed by a median 0.013 eV (1%). But three of those searches ended with another path or site, and had values up to fourfold, or 1.5 eV, apart. RPBE has no dispersion term, so can put a state that dispersion binds, as it does a large adsorbed molecule, far too high. The methods' agreement is therefore also counted without it."], "members": [{"member": "Nb (monomer)", "note": "Its own record lists a doubt. Its largest rise ends at a product far above its lowest.", "r²SCAN+rVV10": 1.62, "HSE06-D3(BJ)": 1.42, "rev-vdW-DF2": 1.47, "RPBE": 1.17}, {"member": "Ta (monomer)", "note": "Its own record lists a doubt. Its largest rise ends at a product far above its lowest.", "r²SCAN+rVV10": 1.64, "HSE06-D3(BJ)": 1.48, "rev-vdW-DF2": 1.52, "RPBE": 1.19}], "agreement": {"margin": 0.03, "all methods but RPBE": {"on_each_member's_sign": {"agree": 2, "disagree": 0}, "on_each_pair's_order": {"agree": 0, "disagree": 0, "too_close_to_tell": 1}}, "all methods": {"on_each_member's_sign": {"agree": 2, "disagree": 0}, "on_each_pair's_order": {"agree": 0, "disagree": 0, "too_close_to_tell": 1}}, "HSE06-D3(BJ) against r²SCAN+rVV10": {"on_each_member's_sign": {"agree": 2, "disagree": 0}, "on_each_pair's_order": {"agree": 0, "disagree": 0, "too_close_to_tell": 1}, "mean_difference": -0.18, "mean_absolute_difference_as_percent_of_the_mean_size": 11.0, "mean_absolute_difference_in_changes_between_members_as_percent_of_their_mean_size": null}, "rev-vdW-DF2 against r²SCAN+rVV10": {"on_each_member's_sign": {"agree": 2, "disagree": 0}, "on_each_pair's_order": {"agree": 0, "disagree": 0, "too_close_to_tell": 1}, "mean_difference": -0.135, "mean_absolute_difference_as_percent_of_the_mean_size": 8.3, "mean_absolute_difference_in_changes_between_members_as_percent_of_their_mean_size": null}, "RPBE against r²SCAN+rVV10": {"on_each_member's_sign": {"agree": 2, "disagree": 0}, "on_each_pair's_order": {"agree": 0, "disagree": 0, "too_close_to_tell": 1}, "mean_difference": -0.45, "mean_absolute_difference_as_percent_of_the_mean_size": 27.6, "mean_absolute_difference_in_changes_between_members_as_percent_of_their_mean_size": null}}}, {"quantity": "the saddle's energy from the gas, in eV", "methods_and_checks": ["Plane-wave PAW DFT on slabs in VASP 6.6.1, with no zero-point terms. A learned potential proposed the structures, r²SCAN+rVV10 converged them, and any other method is a single point on those. This sort of step missed our check against measurements. Against 4 measured apparent activation energies, of silanes with silica's OH and of water with Al–CH₃, with zero-point terms added, r²SCAN+rVV10 was off by 0.27 eV on average (31% of their mean size), and too low in 2. On the same structures the error was 0.26 eV (30%) in HSE06-D3(BJ), 0.28 eV (33%) in rev-vdW-DF2, 0.48 eV (56%) in RPBE. Of 5 differences over 0.3 eV between those cases, r²SCAN+rVV10 had the right sign in 3, and was off by 0.45 eV (55%) on average. One reference was measured in supercritical CO₂, and one is our slope through two measured rates. No barrier of a metal precursor, or on a nitride, was checked. As a rough test of energies, one molecule's ligand exchanges in r²SCAN+rVV10 released this share of a whole cycle's measured heat, which includes the film's condensation: 72% for Al₂O₃. These checks, and any counts of repeated searches, are from calculations in our DFT code, another code. On our DFT code's structures for 81 cases, VASP's barriers and energies differed from that code's by a mean 0.016 eV in r²SCAN+rVV10 (1.4% of their mean size), by 0.009 eV or less in HSE06-D3(BJ) and RPBE (under 1%), and by 0.031 eV in rev-vdW-DF2 (3%). In the 38 quickest of 64 cases that were repeated whole, r²SCAN+rVV10's values differed by a median 0.013 eV (1%). But three of those searches ended with another path or site, and had values up to fourfold, or 1.5 eV, apart. RPBE has no dispersion term, so can put a state that dispersion binds, as it does a large adsorbed molecule, far too high. The methods' agreement is therefore also counted without it."], "members": [{"member": "Nb (monomer)", "note": "Its own record lists a doubt. Its largest rise ends at a product far above its lowest.", "r²SCAN+rVV10": -1.45, "HSE06-D3(BJ)": -1.51, "rev-vdW-DF2": -1.37, "RPBE": 1.17}, {"member": "Ta (monomer)", "note": "Its own record lists a doubt. Its largest rise ends at a product far above its lowest.", "r²SCAN+rVV10": -1.53, "HSE06-D3(BJ)": -1.6, "rev-vdW-DF2": -1.42, "RPBE": 1.19}], "agreement": {"margin": 0.03, "all methods but RPBE": {"on_each_member's_sign": {"agree": 2, "disagree": 0}, "on_each_pair's_order": {"agree": 1, "disagree": 0}}, "all methods": {"on_each_member's_sign": {"agree": 0, "disagree": 2}, "on_each_pair's_order": {"agree": 0, "disagree": 0, "too_close_to_tell": 1}}, "HSE06-D3(BJ) against r²SCAN+rVV10": {"on_each_member's_sign": {"agree": 2, "disagree": 0}, "on_each_pair's_order": {"agree": 1, "disagree": 0}, "mean_difference": -0.065, "mean_absolute_difference_as_percent_of_the_mean_size": 4.4, "mean_absolute_difference_in_changes_between_members_as_percent_of_their_mean_size": 12.5}, "rev-vdW-DF2 against r²SCAN+rVV10": {"on_each_member's_sign": {"agree": 2, "disagree": 0}, "on_each_pair's_order": {"agree": 1, "disagree": 0}, "mean_difference": 0.095, "mean_absolute_difference_as_percent_of_the_mean_size": 6.4, "mean_absolute_difference_in_changes_between_members_as_percent_of_their_mean_size": 37.5}, "RPBE against r²SCAN+rVV10": {"on_each_member's_sign": {"agree": 0, "disagree": 2}, "on_each_pair's_order": {"agree": 0, "disagree": 0, "too_close_to_tell": 1}, "mean_difference": 2.67, "mean_absolute_difference_as_percent_of_the_mean_size": 179.2, "mean_absolute_difference_in_changes_between_members_as_percent_of_their_mean_size": 125.0}}}, {"quantity": "the adsorption energy, in eV", "methods_and_checks": ["Plane-wave PAW DFT on slabs in VASP 6.6.1, with no zero-point terms. A learned potential proposed the structures, r²SCAN+rVV10 converged them, and any other method is a single point on those. This sort of step missed our check against measurements. Against 4 measured apparent activation energies, of silanes with silica's OH and of water with Al–CH₃, with zero-point terms added, r²SCAN+rVV10 was off by 0.27 eV on average (31% of their mean size), and too low in 2. On the same structures the error was 0.26 eV (30%) in HSE06-D3(BJ), 0.28 eV (33%) in rev-vdW-DF2, 0.48 eV (56%) in RPBE. Of 5 differences over 0.3 eV between those cases, r²SCAN+rVV10 had the right sign in 3, and was off by 0.45 eV (55%) on average. One reference was measured in supercritical CO₂, and one is our slope through two measured rates. No barrier of a metal precursor, or on a nitride, was checked. As a rough test of energies, one molecule's ligand exchanges in r²SCAN+rVV10 released this share of a whole cycle's measured heat, which includes the film's condensation: 72% for Al₂O₃. These checks, and any counts of repeated searches, are from calculations in our DFT code, another code. On our DFT code's structures for 81 cases, VASP's barriers and energies differed from that code's by a mean 0.016 eV in r²SCAN+rVV10 (1.4% of their mean size), by 0.009 eV or less in HSE06-D3(BJ) and RPBE (under 1%), and by 0.031 eV in rev-vdW-DF2 (3%). In the 38 quickest of 64 cases that were repeated whole, r²SCAN+rVV10's values differed by a median 0.013 eV (1%). But three of those searches ended with another path or site, and had values up to fourfold, or 1.5 eV, apart. RPBE has no dispersion term, so can put a state that dispersion binds, as it does a large adsorbed molecule, far too high. The methods' agreement is therefore also counted without it."], "members": [{"member": "Nb (monomer)", "note": "Its own record lists a doubt. Its largest rise ends at a product far above its lowest.", "r²SCAN+rVV10": -2.02, "HSE06-D3(BJ)": -2.08, "rev-vdW-DF2": -1.82, "RPBE": 0.74}, {"member": "Ta (monomer)", "note": "Its own record lists a doubt. Its largest rise ends at a product far above its lowest.", "r²SCAN+rVV10": -2.12, "HSE06-D3(BJ)": -2.21, "rev-vdW-DF2": -1.9, "RPBE": 0.59}], "agreement": {"margin": 0.03, "all methods but RPBE": {"on_each_member's_sign": {"agree": 2, "disagree": 0}, "on_each_pair's_order": {"agree": 1, "disagree": 0}}, "all methods": {"on_each_member's_sign": {"agree": 0, "disagree": 2}, "on_each_pair's_order": {"agree": 1, "disagree": 0}}, "HSE06-D3(BJ) against r²SCAN+rVV10": {"on_each_member's_sign": {"agree": 2, "disagree": 0}, "on_each_pair's_order": {"agree": 1, "disagree": 0}, "mean_difference": -0.075, "mean_absolute_difference_as_percent_of_the_mean_size": 3.6, "mean_absolute_difference_in_changes_between_members_as_percent_of_their_mean_size": 30.0}, "rev-vdW-DF2 against r²SCAN+rVV10": {"on_each_member's_sign": {"agree": 2, "disagree": 0}, "on_each_pair's_order": {"agree": 1, "disagree": 0}, "mean_difference": 0.21, "mean_absolute_difference_as_percent_of_the_mean_size": 10.1, "mean_absolute_difference_in_changes_between_members_as_percent_of_their_mean_size": 20.0}, "RPBE against r²SCAN+rVV10": {"on_each_member's_sign": {"agree": 0, "disagree": 2}, "on_each_pair's_order": {"agree": 1, "disagree": 0}, "mean_difference": 2.73, "mean_absolute_difference_as_percent_of_the_mean_size": 132.1, "mean_absolute_difference_in_changes_between_members_as_percent_of_their_mean_size": 50.0}}}, {"quantity": "the reaction energy, in eV", "methods_and_checks": ["Plane-wave PAW DFT on slabs in VASP 6.6.1, with no zero-point terms. A learned potential proposed the structures, r²SCAN+rVV10 converged them, and any other method is a single point on those. This sort of step missed our check against measurements. Against 4 measured apparent activation energies, of silanes with silica's OH and of water with Al–CH₃, with zero-point terms added, r²SCAN+rVV10 was off by 0.27 eV on average (31% of their mean size), and too low in 2. On the same structures the error was 0.26 eV (30%) in HSE06-D3(BJ), 0.28 eV (33%) in rev-vdW-DF2, 0.48 eV (56%) in RPBE. Of 5 differences over 0.3 eV between those cases, r²SCAN+rVV10 had the right sign in 3, and was off by 0.45 eV (55%) on average. One reference was measured in supercritical CO₂, and one is our slope through two measured rates. No barrier of a metal precursor, or on a nitride, was checked. As a rough test of energies, one molecule's ligand exchanges in r²SCAN+rVV10 released this share of a whole cycle's measured heat, which includes the film's condensation: 72% for Al₂O₃. These checks, and any counts of repeated searches, are from calculations in our DFT code, another code. On our DFT code's structures for 81 cases, VASP's barriers and energies differed from that code's by a mean 0.016 eV in r²SCAN+rVV10 (1.4% of their mean size), by 0.009 eV or less in HSE06-D3(BJ) and RPBE (under 1%), and by 0.031 eV in rev-vdW-DF2 (3%). In the 38 quickest of 64 cases that were repeated whole, r²SCAN+rVV10's values differed by a median 0.013 eV (1%). But three of those searches ended with another path or site, and had values up to fourfold, or 1.5 eV, apart. RPBE has no dispersion term, so can put a state that dispersion binds, as it does a large adsorbed molecule, far too high. The methods' agreement is therefore also counted without it."], "members": [{"member": "Nb (monomer)", "note": "Its own record lists a doubt. In RPBE another of its products lies lower. Its largest rise ends at a product far above its lowest.", "r²SCAN+rVV10": -1.24, "HSE06-D3(BJ)": -1.39, "rev-vdW-DF2": -1.04, "RPBE": 0.82}, {"member": "Ta (monomer)", "note": "Its own record lists a doubt. Its largest rise ends at a product far above its lowest.", "r²SCAN+rVV10": -1.34, "HSE06-D3(BJ)": -1.52, "rev-vdW-DF2": -1.14, "RPBE": 0.7}], "agreement": {"margin": 0.03, "all methods but RPBE": {"on_each_member's_sign": {"agree": 2, "disagree": 0}, "on_each_pair's_order": {"agree": 1, "disagree": 0}}, "all methods": {"on_each_member's_sign": {"agree": 0, "disagree": 2}, "on_each_pair's_order": {"agree": 1, "disagree": 0}}, "HSE06-D3(BJ) against r²SCAN+rVV10": {"on_each_member's_sign": {"agree": 2, "disagree": 0}, "on_each_pair's_order": {"agree": 1, "disagree": 0}, "mean_difference": -0.165, "mean_absolute_difference_as_percent_of_the_mean_size": 12.8, "mean_absolute_difference_in_changes_between_members_as_percent_of_their_mean_size": 30.0}, "rev-vdW-DF2 against r²SCAN+rVV10": {"on_each_member's_sign": {"agree": 2, "disagree": 0}, "on_each_pair's_order": {"agree": 1, "disagree": 0}, "mean_difference": 0.2, "mean_absolute_difference_as_percent_of_the_mean_size": 15.5, "mean_absolute_difference_in_changes_between_members_as_percent_of_their_mean_size": 0.0}, "RPBE against r²SCAN+rVV10": {"on_each_member's_sign": {"agree": 0, "disagree": 2}, "on_each_pair's_order": {"agree": 1, "disagree": 0}, "mean_difference": 2.05, "mean_absolute_difference_as_percent_of_the_mean_size": 158.9, "mean_absolute_difference_in_changes_between_members_as_percent_of_their_mean_size": 20.0}}}]}